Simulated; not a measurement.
{"formula": "C14H16N2O2S4", "space_group": "P2_1/c", "property": "spin–orbit splittings at the band edges", "method": {"name": "r²SCAN with spin–orbit coupling", "program": "dft", "known_error": "In our tests on 11 semiconductors with no atom heavier than tellurium, r²SCAN's split-off energies were typically 5% under the measured ones (in Carrier and Wei, arXiv:cond-mat/0403409), while its gaps are usually too narrow, and its spin splittings have had only one test against measurement (Sakano et al., arXiv:1205.3005)."}, "notes": ["The bands, and so the gap, were made self-consistent with spin–orbit coupling, with no atom moved.", "The crystal has an inversion, which with time reversal keeps every level twofold, so no band's spins are split.", "Coordinates of k are in the reciprocal axes of the conventional cell.", "The remaining notes are on the crystal's structure and ground state.", "In a crystal of molecules, the gap in r²SCAN+rVV10 was typically 35 to 45% narrower than by G₀W₀ in our tests."], "caution": "The crystal's structure or ground state is in some doubt; see the notes after the results.", "values": {"r²SCAN_gap_without_the_coupling_eV": 2.06, "r²SCAN_gap_with_the_coupling_eV": 2.06, "valence_top_at": "near k = (0.38, 0, −0.62)", "conduction_bottom_at": "zone-boundary point k = (0.5, 0.5, 0)", "valence_spin_splitting_meV": 0, "valence_spin_splitting_coefficient_α_eV_Å": 0, "conduction_spin_splitting_meV": 0, "conduction_spin_splitting_coefficient_α_eV_Å": 0}, "structure": {"cell": {"a": 4.996, "b": 8.183, "c": 19.155, "beta": 98.01}, "sites": [["C", "4e", -0.0215, 0.1349, 0.2352], ["C", "4e", 0.0581, 0.116, 0.4141], ["C", "4e", 0.0711, 0.0024, 0.47], ["C", "4e", 0.16, 0.0591, 0.93], ["C", "4e", 0.2348, 0.0588, 0.368], ["C", "4e", 0.3568, 0.584, 0.8977], ["C", "4e", 0.4457, 0.1864, 0.6278], ["H", "4e", 0.0159, 0.1724, 0.1828], ["H", "4e", -0.0965, 0.4904, 0.7325], ["H", "4e", 0.0681, 0.5617, 0.4279], ["H", "4e", 0.1653, 0.7167, 0.245], ["H", "4e", 0.258, 0.0863, 0.9831], ["H", "4e", 0.2966, 0.7128, 0.9912], ["H", "4e", 0.302, 0.0678, 0.8919], ["H", "4e", 0.3882, 0.147, 0.6789], ["O", "4e", 0.3459, 0.1923, 0.0966], ["N", "4e", 0.2538, 0.6145, 0.9589], ["S", "4e", 0.1204, 0.6991, 0.5943], ["S", "4e", 0.3055, 0.1465, 0.2895]], "relaxed_in": "r²SCAN+rVV10", "starting_structure": "a measured one from the Crystallography Open Database"}, "ground_state": {"method": "r²SCAN+rVV10", "program": "dft", "energy_above_hull_meV_per_atom": 204, "magnetic_order": "none"}, "notes_on_the_results": {"notes": ["Without the coupling, neither edge is a threefold level that lies clear of the other bands, so no split-off energy is given.", "The remaining notes are on the crystal's structure and ground state.", "The crystal's relaxation moved far from the starting structure.", "Its volume ends 7% smaller than in the measured structure from which it began. The calculation leaves out thermal and zero-point expansion."]}, "run_times": {"this_property": ["r²SCAN single point, 2 runs (76 atoms): 13 s (12 k-points) and 23 s (56 k-points) on 16 vCPUs.", "r²SCAN single point with band energies, 3 runs (76 atoms, 12 k-points): from 12 s (bands at 38 k-points) to 24 s (bands at 44 k-points) on 16 vCPUs, summing to 56 s.", "r²SCAN+SOC single point with band energies (76 atoms, 12 k-points, with a search for the band edges over many further k-points): 28 s on 16 vCPUs (Intel Xeon).", "Together these used 32 vCPU-minutes."]}}